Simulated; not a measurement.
{"formula": "La6SiN4", "space_group": "Cmcm", "property": "band gap", "method": {"name": "HSE06, without phonons or spin–orbit coupling", "program": "dft", "known_error": "In our tests HSE06 left no gap in two magnets that are measured to have one of about 1 eV or more."}, "notes": ["The calculation keeps the crystal's symmetry, so it could miss a gap that needs orbitals or charges to order, or atoms to pair.", "The remaining notes are on the crystal's structure and ground state.", "r²SCAN can give a metal moments that are too large, or that the real one lacks, and can choose the wrong order."], "caution": "The crystal's structure or ground state is in some doubt; see the notes after the results.", "values": {"band_gap_eV": 0.0}, "structure": {"cell": {"a": 3.834, "b": 12.557, "c": 19.677}, "sites": [["La", "4a", 0, 0, 0], ["La", "4c", 0, 0.1486, 0.25], ["La", "8f", 0, 0.2781, 0.5782], ["La", "8f", 0, 0.4567, 0.1498], ["Si", "4c", 0, 0.8326, 0.25], ["N", "8f", 0, 0.0842, 0.1225], ["N", "8f", 0, 0.3599, 0.0396]], "relaxed_in": "r²SCAN", "starting_structure": "a calculated one from the Alexandria database"}, "ground_state": {"method": "r²SCAN", "program": "dft", "energy_above_hull_meV_per_atom": 17, "band_gap_eV": 0.0, "magnetic_order": "ferromagnetic", "kind_of_order_is_decided_in_this_method": false}, "notes_on_the_results": {"notes": ["Neither spin has a gap at the Fermi level in HSE06.", "The remaining notes are on the crystal's structure and ground state.", "The magnetic order is undecided, since a rougher run with opposed spins, which are slight within the atomic spheres, ended near or below parallel spins and wasn't followed up."]}, "run_times": {"this_property": ["HSE06 single point with band energies (22 atoms, 54 k-points, bands at 10 k-points, spin-polarised): 2.0 min on 32 vCPUs (AMD EPYC)."]}}